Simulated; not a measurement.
{"defect": "a vacancy of O", "place": "3.5 Å from the electrode's outer plane at interface 2, in the amorphous Al₂O₃", "stack": "amorphous Al₂O₃ between TiN(001) electrodes", "series": ["A vacancy of O, in a stack of amorphous Al₂O₃ between TiN(001) electrodes, by its depth"], "model": "The clean cell has 300 atoms and an area of 116 Å², with sides of 10.8 and 10.8 Å. It repeats the electrode and the oxide with no vacuum, so it's a shorted capacitor with two interfaces, whose outer planes of metal are 17.5 Å apart. The electrode is 5 atomic planes of rock-salt TiN(001). It has r²SCAN's lattice. The oxide has its exact formula, with no further oxygen for the electrode. So thin a glass lies partly in layers along the electrodes. In r²SCAN this glass's bands lie about 0.6 eV lower in its middle than near its faces, which a charged defect feels, and which the given edges average out. The learned potential PET-MAD melted the oxide and cooled it over 19 ps to its bulk's density, with springs that kept the electrode whole and the layers from mixing. r²SCAN took one of 3 such stacks, in which less space charge was frozen than in the lowest, tried 14 local disturbances on it (none of the last round lowered it by over 0.06 eV), and relaxed its atoms and period. It is one model, and a real interface has many structures. A barrier comes from a straight line through the oxide's inner potentials, extended towards the metal, though in a glass they can bend. ", "method": "Plane-wave PAW DFT, with waves that fade out about a cutoff of 510 eV and end at 561, a shifted 2×2×1 k-mesh and 0.2 eV of Gaussian smearing, extrapolated to none. The meta-GGA r²SCAN and the screened hybrid HSE06 each relaxed all the atoms, and the meta-GGA LAK is a single point on r²SCAN's structures. Each functional's last run had a search for lower electronic states, and a free spin unless a note says otherwise. A hybrid gives the oxide the widest gap of these, and is the least suited to the metal. The learned potential PET-MAD relaxed 16 starts at this site. r²SCAN relaxed 4 of the resulting forms and the unrelaxed site, and then the lowest with its ions moved as for a higher and a lower charge. HSE06 began from r²SCAN's lowest, from any near rival of another charge, from the unrelaxed site, and with those moves if a level lay near the Fermi level. Before r²SCAN's lowest form was chosen, another learned potential relaxed 64 distortions of the best so far, and r²SCAN relaxed 1 of the new forms that it gave. The lattice is the clean stack's. Every formation energy includes r²SCAN's step to a 4×4×1 mesh, which is −0.00 eV. The oxide's band edges are its bulk's in the same functional, lined up by the potential at its inner atoms. A glass's lie in the tails of its bands. The cell is neutral, so any charge on the defect comes from the electrodes, whose Fermi level sets it. Every value is for this cell's 8.6 × 10¹³ defects per cm², with no correction to a lone defect. Inside the oxide that density favours smaller charges, lowers a positive defect's levels and raises a negative one's. No value has vibrations or temperature.", "known_errors": "Against 10 measured barriers for electrons, in stacks with stoichiometric interfaces, HSE06 was 1.34 eV off on average (42% of their size), mostly too low. That failed our check, as it did no better between like cases than predicting no change. Against 8 measured barriers for electrons, in stacks with oxidised interfaces, HSE06 was 0.80 eV off on average (25% of their size), mostly too low. That failed our check, as it did no better between like cases than predicting no change. A defect's shift of the barrier had the measured sign in 9 of 9 cases in HSE06, as a median over sites, though 7 of those medians were under 0.1 eV. No formation energy or size of a shift was checked. Where this model's barriers differ from a real gate's, a defect inside the oxide can take another charge there, and its energy differs by about its charge times that. In r²SCAN, doubling the cell's area (at one k-point) lowered the formation energies of charged defects inside the oxide by 0.07 to 0.21 eV in HfO₂ (four cases, averaging 3.5% of their mean size) and by 0.4 to 0.5 eV in SiO₂ (three, 23%). It moved two in amorphous Al₂O₃ by −0.1 and +0.7 eV, the second of which had rebuilt the small cell's glass, and two at an interface by up to 0.06 eV. A harder search, from other random starts, agreed within 0.02 eV in 22 of 23 sampled cases, and lowered one O vacancy in a glass by 1.4 eV (23%). Both used only PET-MAD. Further starts from another learned potential lowered 5 of 50 cases by over 0.1 eV, by a median of 0.4 eV (19%) and up to 4.8, and the method says whether this case had those. No search annealed, so a lower form can still be missed, above all in a glass.", "notes": ["The barrier's shift is this form's, and not the defect's in general. In r²SCAN another form is 0.05 eV higher, and at this cell's density shifts it by −0.26 eV instead of −0.05.", "In HSE06, LAK and r²SCAN the program warned that some Bader basins are unstable, as they can be in a metal, so those atoms' charges are less sure."], "conventions": "A formation energy exchanges atoms with O₂ molecules. Edges and peaks count from the Fermi level, and the near atoms' places from the defect, with z rising through the oxide from interface 1 to 2. The barrier runs from the Fermi level to the oxide's conduction edge, and HSE06's is for its own relaxed stack. The bands' shift fades towards a far electrode because the two are shorted. The barrier's shift follows that of the bands back to the nearer interface, and a positive one raises the electrode's effective work function. A peak is one in the density of Kohn–Sham states on the oxide's atoms near the defect, between −5 and +2.8 eV, and isn't a charge transition level. An orbital of both spins that lay wholly on those atoms would count as two states. The energy of moving this site's O atom elsewhere is the vacancy's formation energy plus that of the O in its new place, in a separate cell with r²SCAN's structure, so the two don't interact. A negative scavenging energy means that the electrode's interior would take it. An O that is added at the interface often takes another's site and pushes that one along it or into the oxide, so its energy depends on this model's structure.", "the_site_in_the_clean_stack_in_r²SCAN": [{"atom": "O203", "bonds_angstrom": ["Al 1.75", "Al 1.76", "Al 1.87"], "bader_charge": -1.73}], "formation_energy_eV": {"HSE06": 6.08, "LAK": 6.37, "r²SCAN": 6.38}, "scavenging_energies_eV": {"on an inner site of the electrode's N, which is pushed towards the interface or into it": {"HSE06": 5.85, "LAK": 5.95, "r²SCAN": 6.01}, "in a vacancy of N that the electrode already has": {"HSE06": 2.06, "LAK": 1.87, "r²SCAN": 1.78}}, "moving_its_O_to_the_nearer_interface_eV": {"HSE06": 1.83, "LAK": 1.69, "r²SCAN": 1.98}, "shift_of_that_barrier_eV": {"HSE06": -0.08, "LAK": -0.04, "r²SCAN": -0.05}, "agreement_of_the_functionals": {"formation_energy": "the same sign in all, with a spread of 0.30 eV, or 5% of its mean size", "shift_of_the_barrier": "the same sign in all, with a spread of 0.04 eV"}, "relaxed_structure": {"HSE06": {"bonds_angstrom": {"Al227": {"O264": 1.79, "O275": 1.86, "N10": 1.94, "Al174": 2.59}, "Al174": {"O140": 1.8, "O184": 1.84, "O274": 2.06, "O230": 2.1, "Al227": 2.59}, "Al177": {"O226": 1.86, "O139": 1.89, "O201": 1.93, "O290": 1.93, "O223": 2.11}}, "distances_across_the_vacancy_angstrom": {"Al227–Al174": {"now": 2.59, "clean": 2.88}, "Al174–Al177": {"now": 3.09, "clean": 3.15}, "Al227–Al177": {"now": 3.16, "clean": 3.16}}, "largest_move_of_a_host_atom_angstrom": {"within 5 Å": 0.17, "beyond": 0.05}, "near_atoms_angstrom": {"Al174": [-1.43, 0.58, -0.41], "Al227": [0.41, 1.4], "Al177": [0.52, -1.82, -0.41], "O139": [2.24, -1.03, -0.43], "O230": [-0.38, 1.88, -1.68], "O226": [0.33, -2.13, 1.41], "O274": [-2.27, -0.45, 1.16], "O201": [0.5, -1.5, -2.31], "O264": [2.19, 0.93, 1.5], "O184": [-2.27, -0.32, -1.78], "O223": [-1.47, -2.51, -0.38], "O275": [0.08, 2.6, 1.48], "Al243": [1.33, 2.04, -1.92], "Al281": [-1.6, -2.19, 1.51], "O140": [-2.37, 2.09, -0.19], "N10": [0.15, 0.34, 3.28], "Al224": [3.34, -0.1, 0.65], "O290": [-3.73, -0.43]}}, "r²SCAN": {"bonds_angstrom": {"Al227": {"O264": 1.79, "O275": 1.86, "N10": 1.94, "Al174": 2.59}, "Al174": {"O140": 1.8, "O184": 1.84, "O274": 2.06, "O230": 2.1, "Al227": 2.59}, "Al177": {"O226": 1.86, "O139": 1.89, "O201": 1.92, "O290": 1.94, "O223": 2.11}}, "distances_across_the_vacancy_angstrom": {"Al227–Al174": {"now": 2.59, "clean": 2.88}, "Al174–Al177": {"now": 3.08, "clean": 3.15}, "Al227–Al177": {"now": 3.15, "clean": 3.16}}, "largest_move_of_a_host_atom_angstrom": {"within 5 Å": 0.16, "beyond": 0.04}}}, "other_minima_without_the_electronic_search": {"r²SCAN": [{"eV_higher": 0.05}, {"eV_higher": 0.34}]}, "electrons": {"HSE06": {"those_edges_as_the_layer_of_defects_shifts_them_eV": {"valence": -4.5, "conduction": 0.94}, "peaks_that_it_adds_in_that_gap": [{"eV": -2.44, "state": "filled", "states_on_the_near_atoms": 1.7, "mostly_on": ["Al227", "Al174", "O274"]}], "bader_electrons_gained_by_the_electrode": 0.0, "bader_charges": {"Al227": 1.33, "Al174": 2.26, "Al177": 2.52}, "their_changes_from_the_clean_stack": {"Al227": -1.21, "Al174": -0.32, "Al177": -0.07}, "spin_on_the_near_atoms_muB": 0.0, "shift_of_the_oxide's_bands_eV_by_distance_from_that_interface": {"5 Å": -0.03, "7 Å": -0.05, "10 Å": -0.04, "12 Å": -0.03, "14 Å": -0.02}}, "LAK": {"oxide_edges_nearest_the_defect_in_the_clean_stack_eV": {"conduction": 0.7}, "those_edges_as_the_layer_of_defects_shifts_them_eV": {"valence": -3.8, "conduction": 0.68}, "peaks_that_it_adds_in_that_gap": [{"eV": -2.22, "state": "filled", "states_on_the_near_atoms": 1.7, "mostly_on": ["Al227", "Al174", "O274"]}], "bader_electrons_gained_by_the_electrode": 0.0, "bader_charges": {"Al227": 1.24, "Al174": 2.33, "Al177": 2.53}, "their_changes_from_the_clean_stack": {"Al227": -1.32, "Al174": -0.27, "Al177": -0.07}, "spin_on_the_near_atoms_muB": 0.0, "shift_of_the_oxide's_bands_eV_by_distance_from_that_interface": {"5 Å": -0.01, "7 Å": -0.03, "10 Å": -0.02, "12 Å": -0.01, "14 Å": -0.01}}, "r²SCAN": {"those_edges_as_the_layer_of_defects_shifts_them_eV": {"valence": -3.67, "conduction": 0.71}, "peaks_that_it_adds_in_that_gap": [{"eV": -2.02, "state": "filled", "states_on_the_near_atoms": 1.7, "mostly_on": ["Al227", "Al174", "O274"]}], "bader_electrons_gained_by_the_electrode": 0.0, "bader_charges": {"Al227": 1.3, "Al174": 2.28, "Al177": 2.52}, "their_changes_from_the_clean_stack": {"Al227": -1.25, "Al174": -0.3, "Al177": -0.08}, "spin_on_the_near_atoms_muB": 0.0, "shift_of_the_oxide's_bands_eV_by_distance_from_that_interface": {"5 Å": -0.01, "7 Å": -0.03, "10 Å": -0.02, "12 Å": -0.02, "14 Å": -0.01}}}, "run_times": ["search of the defect's forms with the learned potential PET-MAD, 5 runs (299 to 301 atoms): 156 to 663 s each on 16 vCPUs (AMD EPYC).", "relaxation with r²SCAN, 21 runs (299 to 301 atoms): 76 to 1,042 s each on 16 vCPUs (AMD EPYC, AMD EPYC 9755, Intel Xeon, Intel Xeon 6975P-C).", "single point with r²SCAN, 8 runs (299 to 301 atoms): 273 to 1,463 s each on 16 vCPUs (AMD EPYC, Intel Xeon).", "relaxations with a learned potential, and not DFT, 5 runs (299 to 301 atoms): 8 to 16 s each on one shared H100.", "single point with r²SCAN, 5 runs (299 to 301 atoms): 15 to 41 s each on one H100.", "single point with HSE06, 5 runs (299 to 301 atoms): 177 to 377 s each on one H200.", "relaxation with HSE06 (300 atoms): 29 s on one H200.", "relaxation with HSE06, 3 runs (299 atoms): 34 to 42 s each on one H100.", "single point with HSE06, 3 runs (299 to 301 atoms): 227 to 286 s each on one H100.", "single point with LAK, 4 runs (299 to 301 atoms): 715 to 1,266 s each on 16 vCPUs (AMD EPYC, Intel Xeon).", "single point with LAK, 3 runs (299 to 301 atoms): 37 to 48 s each on one H100.", "survey of an interstitial's places with the learned potential PET-MAD, 2 runs (301 atoms): 205 to 239 s each on 16 vCPUs (AMD EPYC).", "single point with PBEsol, 4 runs (299 to 301 atoms): 400 to 991 s each on 16 vCPUs (AMD EPYC, Intel Xeon).", "relaxation with r²SCAN, 2 runs (300 to 301 atoms): 26 to 28 s each on one H100.", "single point with PBEsol (301 atoms): 41 s on one H100."]}